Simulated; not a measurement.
{"formula": "Bi", "space_group": "R-3m", "property": "sound speeds, the Debye temperature, and rough estimates of the thermal conductivity", "method": {"name": "Christoffel's equation for sound, starting from the crystal as relaxed in PBEsol", "program": "dft", "run_in": "PBEsol", "by_quantity": ["Debye temperature, longitudinal speed of sound, transverse speed of sound: PBEsol, from the elastic constants"], "in_general": "The elastic constants, from strained cells in the ground state's own method, give the speeds and the Debye temperature. Cahill's model gives the conductivity of a glass, and Slack's formula a rough one for the crystal, with no scattering calculated and the anharmonicity guessed from Poisson's ratio. In our test on 51 measured crystals, with r²SCAN's elastic constants, Slack's was typically off by a factor of 2.6, either way. The ground state's own program gives the stresses. Our own scripts fit the elastic constants to them, and apply the published formulas."}, "values": {"longitudinal_sound_speed_of_a_polycrystal_in_km/s": 2.51, "shear_sound_speed_of_a_polycrystal_in_km/s": 1.33, "Debye_mean_of_the_sound_speeds_in_km/s": 1.44, "highest_sound_speed_in_any_direction_in_km/s": 2.97, "lowest_sound_speed_in_any_direction_in_km/s": 1.02, "acoustic_impedance_of_a_polycrystal_in_MRayl": 25.3, "Debye_temperature_from_the_elastic_constants_in_K": 131, "least_lattice_thermal_conductivity_at_300_K_by_Cahill's_model_in_W/(m_K)": 0.27, "lattice_thermal_conductivity_at_300_K_by_Slack's_formula_in_W/(m_K)": null}, "structure": {"cell": {"a": 4.525, "c": 11.644}, "sites": [["Bi", "6c", 0, 0, 0.2368]], "relaxed_in": "PBEsol", "starting_structure": "a measured one from the Crystallography Open Database"}, "notes_on_the_results": {"notes": ["Sound, from the elastic constants by the DFT code's PBEsol: in a polycrystal 2.51 km/s lengthwise and 1.33 in shear, from a bulk modulus of 39.5 GPa, a shear modulus of 17.9 GPa and a density of 10.08 g/cm³. Its acoustic impedance is 25.3 MRayl.", "The three waves' speeds in km/s are 2.85, 1.83 and 1.02 along a; 2.08, 1.28 and 1.28 along c. Over all directions they range from 1.02 to 2.97.", "Debye temperature: 131 K, from a mean speed of 1.44 km/s, which is over the single crystal's directions and weights the slowest waves most.", "Cahill's model gives 0.27 W/(m K) at 300 K for the conductivity that its lattice would have as a glass, which is roughly the least that it could have.", "In PBEsol it is a metal, whose electrons carry and scatter heat, so Slack's estimate is left out."]}, "run_times": {"this_calculation": ["PBEsol relaxation in a fixed cell for the elastic constants, 4 runs (2 atoms, 18×18×18 k-mesh): from 14 s (4 steps) to 47 s (5 steps) on 16 vCPUs, summing to 1.9 min."]}}